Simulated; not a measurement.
{"series": "dissociative adsorption, as the site changes (reaction: Zn(C₂H₅)₂(g) → ZnC₂H₅* + C₂H₅*; crystal: GaAs; face: (001)-β2(2×4); cover of the other sites: none)", "what_changes": "the site", "about": "These values are gathered from the members' own records, and the series may have further members that aren't given here. A pair of members is compared in the methods that have both. The methods disagree on it if two put it in opposite orders, each by more than any stated margin, and it's otherwise too close to tell if one is within that margin. Signs are counted likewise. A percentage is null where the mean size is within the margin. Agreement between methods doesn't show that they're right.", "quantities": [{"quantity": "the adsorption energy, in eV", "methods_and_checks": ["Plane-wave PAW DFT on slabs in the DFT code, with no zero-point terms. A learned potential proposed the structures, r²SCAN+rVV10 converged them, and any other method is a single point on those. This sort of step missed our check against measurements. Against 3 measured activation energies of hydrides' and HCl's sticking on Si(001) and Ge(001), with zero-point terms added and the lowest of our mechanisms for each, r²SCAN+rVV10 was off by 0.33 eV on average (98% of their mean size), and too low in each. On the same structures the error was 0.26 eV (77%) in HSE06-D3(BJ), 0.21 eV (62%) in rev-vdW-DF2, 0.19 eV (57%) in RPBE. An apparent activation energy of sticking is only a rough measure of the saddle's energy from the gas. RPBE has no dispersion term, so can put a state that dispersion binds, as it does a large adsorbed molecule, far too high. The methods' agreement is therefore also counted without it."], "members": [{"member": "at a threefold atom at the trench's edge and the dimer atom that it bears (bare Ga and bare As)", "r²SCAN+rVV10": -1.07, "HSE06-D3(BJ)": -1.27, "rev-vdW-DF2": -0.78, "RPBE": 0.35, "ωB97M-V": -1.09}, {"member": "at the two atoms of one dimer (bare As and bare As)", "r²SCAN+rVV10": -0.72, "HSE06-D3(BJ)": -0.83, "rev-vdW-DF2": -0.54, "RPBE": 0.48}], "agreement": {"margin": 0.03, "all methods but RPBE": {"on_each_member's_sign": {"agree": 2, "disagree": 0}, "on_each_pair's_order": {"agree": 1, "disagree": 0}}, "all methods": {"on_each_member's_sign": {"agree": 0, "disagree": 2}, "on_each_pair's_order": {"agree": 1, "disagree": 0}}, "HSE06-D3(BJ) against r²SCAN+rVV10": {"on_each_member's_sign": {"agree": 2, "disagree": 0}, "on_each_pair's_order": {"agree": 1, "disagree": 0}, "mean_difference": -0.155, "mean_absolute_difference_as_percent_of_the_mean_size": 17.3, "mean_absolute_difference_in_changes_between_members_as_percent_of_their_mean_size": 25.7}, "rev-vdW-DF2 against r²SCAN+rVV10": {"on_each_member's_sign": {"agree": 2, "disagree": 0}, "on_each_pair's_order": {"agree": 1, "disagree": 0}, "mean_difference": 0.235, "mean_absolute_difference_as_percent_of_the_mean_size": 26.3, "mean_absolute_difference_in_changes_between_members_as_percent_of_their_mean_size": 31.4}, "RPBE against r²SCAN+rVV10": {"on_each_member's_sign": {"agree": 0, "disagree": 2}, "on_each_pair's_order": {"agree": 1, "disagree": 0}, "mean_difference": 1.31, "mean_absolute_difference_as_percent_of_the_mean_size": 146.4, "mean_absolute_difference_in_changes_between_members_as_percent_of_their_mean_size": 62.9}}}, {"quantity": "the reaction energy, in eV", "methods_and_checks": ["Plane-wave PAW DFT on slabs in the DFT code, with no zero-point terms. A learned potential proposed the structures, r²SCAN+rVV10 converged them, and any other method is a single point on those. This sort of step missed our check against measurements. Against 3 measured activation energies of hydrides' and HCl's sticking on Si(001) and Ge(001), with zero-point terms added and the lowest of our mechanisms for each, r²SCAN+rVV10 was off by 0.33 eV on average (98% of their mean size), and too low in each. On the same structures the error was 0.26 eV (77%) in HSE06-D3(BJ), 0.21 eV (62%) in rev-vdW-DF2, 0.19 eV (57%) in RPBE. An apparent activation energy of sticking is only a rough measure of the saddle's energy from the gas. RPBE has no dispersion term, so can put a state that dispersion binds, as it does a large adsorbed molecule, far too high. The methods' agreement is therefore also counted without it."], "members": [{"member": "at a threefold atom at the trench's edge and the dimer atom that it bears (bare Ga and bare As)", "note": "In RPBE another of its products lies lower.", "r²SCAN+rVV10": -1.65, "HSE06-D3(BJ)": -1.88, "rev-vdW-DF2": -1.36, "RPBE": -0.54, "ωB97M-V": -1.74}, {"member": "at the two atoms of one dimer (bare As and bare As)", "r²SCAN+rVV10": -1.45, "HSE06-D3(BJ)": -1.63, "rev-vdW-DF2": -1.08, "RPBE": -0.09}], "agreement": {"margin": 0.03, "all methods but RPBE": {"on_each_member's_sign": {"agree": 2, "disagree": 0}, "on_each_pair's_order": {"agree": 1, "disagree": 0}}, "all methods": {"on_each_member's_sign": {"agree": 2, "disagree": 0}, "on_each_pair's_order": {"agree": 1, "disagree": 0}}, "HSE06-D3(BJ) against r²SCAN+rVV10": {"on_each_member's_sign": {"agree": 2, "disagree": 0}, "on_each_pair's_order": {"agree": 1, "disagree": 0}, "mean_difference": -0.205, "mean_absolute_difference_as_percent_of_the_mean_size": 13.2, "mean_absolute_difference_in_changes_between_members_as_percent_of_their_mean_size": 25.0}, "rev-vdW-DF2 against r²SCAN+rVV10": {"on_each_member's_sign": {"agree": 2, "disagree": 0}, "on_each_pair's_order": {"agree": 1, "disagree": 0}, "mean_difference": 0.33, "mean_absolute_difference_as_percent_of_the_mean_size": 21.3, "mean_absolute_difference_in_changes_between_members_as_percent_of_their_mean_size": 40.0}, "RPBE against r²SCAN+rVV10": {"on_each_member's_sign": {"agree": 2, "disagree": 0}, "on_each_pair's_order": {"agree": 1, "disagree": 0}, "mean_difference": 1.23, "mean_absolute_difference_as_percent_of_the_mean_size": 79.7, "mean_absolute_difference_in_changes_between_members_as_percent_of_their_mean_size": 125.0}}}]}